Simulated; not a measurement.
{"formula": "AgAlSe2", "space_group": "P-4m2", "property": "spin–orbit splittings at the band edges", "method": {"name": "r²SCAN with spin–orbit coupling", "program": "dft", "known_error": "In our tests on 11 semiconductors with no atom heavier than tellurium, r²SCAN's split-off energies were typically 5% under the measured ones (in Carrier and Wei, arXiv:cond-mat/0403409), while its gaps are usually too narrow, and its spin splittings have had only one test against measurement (Sakano et al., arXiv:1205.3005)."}, "notes": ["The bands, and so the gap, were made self-consistent with spin–orbit coupling, with no atom moved.", "The remaining notes are on the crystal's structure and ground state.", "r²SCAN+rVV10 puts Cu's and Ag's filled d levels too high, so such a compound's gap is typically 0.6 to 1.1 eV too narrow, and can close."], "values": {"r²SCAN_gap_without_the_coupling_eV": 1.35, "r²SCAN_gap_with_the_coupling_eV": 1.29, "valence_top_at": "Γ", "conduction_bottom_at": "Γ", "valence_spin_splitting_meV": 0, "valence_spin_splitting_coefficient_α_eV_Å": "under 0.05", "conduction_spin_splitting_meV": 0, "conduction_spin_splitting_coefficient_α_eV_Å": 0.09}, "measured": ["Measured on AgAlSe2 (I-42d): band gap 2.55 eV."], "structure": {"cell": {"a": 3.921, "c": 6.309}, "sites": [["Ag", "1a", 0, 0, 0], ["Al", "1c", 0.5, 0.5, 0.5], ["Se", "2g", 0, 0.5, 0.2788]], "relaxed_in": "r²SCAN+rVV10", "starting_structure": "a calculated one from the Alexandria database"}, "ground_state": {"method": "r²SCAN+rVV10", "program": "dft", "energy_above_hull_meV_per_atom": 36, "magnetic_order": "none"}, "notes_on_the_results": {"notes": ["Without the coupling, neither edge is a threefold level that lies clear of the other bands, so no split-off energy is given.", "Spins at the valence edge: the band's two branches lie within 1 meV of each other. Near Γ they have no splitting that is linear in k, or one with a coefficient under 0.05 eV Å.", "Spins at the conduction edge: the band's two branches lie within 1 meV of each other. Near Γ they part by 2αk, with a linear coefficient α of 0.09 eV Å across [0 0 1] and next to nothing along it. The spins turn the opposite way to k as k goes round the point, in Dresselhaus's pattern. Their component along any one axis makes up at most 50% of their squared length, with each direction of k weighted by its splitting squared. Rashba's pattern makes up 0% of the spins' squared length, with the same weights.", "The remaining notes are on the crystal's structure and ground state.", "The crystal lies 36 meV per atom above another structure of this formula, a measured one (COD 1509160) in space group I-42d."]}, "run_times": {"this_property": ["r²SCAN single point, 2 runs (4 atoms): 7 s (96 k-points) and 9 s (384 k-points) on 4 vCPUs (AMD EPYC).", "r²SCAN single point with band energies, 2 runs (4 atoms, 96 k-points): 7 s (bands at 3 k-points) and 10 s (bands at 65 k-points) on 4 vCPUs (AMD EPYC).", "r²SCAN+SOC single point with band energies (4 atoms, 96 k-points, with a search for the band edges over many further k-points): 10 s on 16 vCPUs (AMD EPYC).", "Together these used 4.9 vCPU-minutes."]}}